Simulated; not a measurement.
{"formula": "CdGa4Bi4S", "space_group": "R3m", "property": "electric field gradients and quadrupole couplings", "method": {"name": "r²SCAN+rVV10", "program": "dft", "known_error": "In our tests on 74 crystals, 83 quadrupole couplings of various elements lay typically 10% from the measured ones, and within 25% four times in five, though small ones can be far off."}, "notes": ["The gradients are for atoms at rest. Vzz is the tensor's principal value of largest size. A coupling is the size of eQVzz/h, for the isotope's tabulated quadrupole moment Q (Stone, IAEA, INDC(NDS)-0833, 2021, and for Bi arXiv:2503.19488). A site's number counts its element's sites in the structure's order. The gradients are calculated with harder PAW data than usual, which can change the gradients at elements other than Bi by about a tenth.", "Spin–orbit coupling is left out, which can move the gradients at and beside Bi. In our tests it moved some heavy elements' by next to nothing, and Bi's in Bi₂Se₃ by over half."], "caution": "Some of these results are doubtful; see the notes after them.", "values": {"sites": {"Cd": {"Vzz_1e21_V_per_m2": -3.35, "asymmetry": 0.0}, "Ga1": {"Vzz_1e21_V_per_m2": 1.3, "asymmetry": 0.0, "isotope": "69Ga", "quadrupole_coupling_size_MHz": 5.36, "highest_NQR_line_MHz": 2.68}, "Ga2": {"Vzz_1e21_V_per_m2": 0.13, "asymmetry": 0.0, "isotope": "69Ga", "quadrupole_coupling_size_MHz": 0.537, "highest_NQR_line_MHz": 0.268}, "Ga3": {"Vzz_1e21_V_per_m2": 1.46, "asymmetry": 0.0, "isotope": "69Ga", "quadrupole_coupling_size_MHz": 6.02, "highest_NQR_line_MHz": 3.01}, "Ga4": {"Vzz_1e21_V_per_m2": 1.07, "asymmetry": 0.0, "isotope": "69Ga", "quadrupole_coupling_size_MHz": 4.41, "highest_NQR_line_MHz": 2.2}, "Bi1": {"Vzz_1e21_V_per_m2": -1.17, "asymmetry": 0.0, "Vzz_axis": "along c (towards a neighbouring Ga)", "isotope": "209Bi", "quadrupole_coupling_size_MHz": 12.0, "highest_NQR_line_MHz": 1.99}, "Bi2": {"Vzz_1e21_V_per_m2": -1.88, "asymmetry": 0.0, "Vzz_axis": "along c (towards a neighbouring Ga)", "isotope": "209Bi", "quadrupole_coupling_size_MHz": 19.2, "highest_NQR_line_MHz": 3.2}, "Bi3": {"Vzz_1e21_V_per_m2": -2.65, "asymmetry": 0.0, "Vzz_axis": "along c (towards a neighbouring Ga)", "isotope": "209Bi", "quadrupole_coupling_size_MHz": 27.1, "highest_NQR_line_MHz": 4.51}, "Bi4": {"Vzz_1e21_V_per_m2": -9.08, "asymmetry": 0.0, "Vzz_axis": "along c (towards a neighbouring Cd)", "isotope": "209Bi", "quadrupole_coupling_size_MHz": 92.7, "highest_NQR_line_MHz": 15.4}, "S": {"Vzz_1e21_V_per_m2": 2.2, "asymmetry": 0.0, "isotope": "33S", "quadrupole_coupling_size_MHz": 3.69, "highest_NQR_line_MHz": 1.84}}}, "structure": {"cell": {"a": 4.414, "c": 53.722}, "sites": [["Cd", "3a", 0, 0, 0], ["Ga", "3a", 0, 0, 0.1946], ["Ga", "3a", 0, 0, 0.3915], ["Ga", "3a", 0, 0, 0.5962], ["Ga", "3a", 0, 0, 0.7929], ["Bi", "3a", 0, 0, 0.1436], ["Bi", "3a", 0, 0, 0.5453], ["Bi", "3a", 0, 0, 0.742], ["Bi", "3a", 0, 0, 0.9468], ["S", "3a", 0, 0, 0.3483]], "relaxed_in": "r²SCAN+rVV10", "starting_structure": "a calculated one, made by putting other elements into a structure from the Materials Project or the Crystallography Open Database and relaxing it with the learned potential PET-OMat"}, "ground_state": {"method": "r²SCAN+rVV10", "program": "dft", "energy_above_hull_meV_per_atom": 23, "magnetic_order": "none"}, "notes_on_the_results": {"notes": ["At Bi1, a coarser mesh of k-points changes the gradient by 6%.", "By Löwdin's projections, Bi2's p orbital along the axis of Vzz holds 1.09 electrons, and the two across it 1.07 each on average; Bi3's p orbital along the axis of Vzz holds 1.10 electrons, and the two across it 1.09 each on average; Bi4's p orbital along the axis of Vzz holds 1.33 electrons, and the two across it 1.08 each on average. These counts move charge from anions to cations, so they compare only between sites with like neighbours, and to about 0.03 electron. In our tests such counts followed large changes of a gradient, but not always those of about 10%.", "At Cd, Ga1, Ga2, Ga3, Ga4 and S, a coarser mesh of k-points may change the gradient by up to a quarter, or by 0.04 × 10²¹ V/m² where it is small.", "The remaining notes are on the crystal's structure and ground state.", "The ground state's bands, in r²SCAN+rVV10, touch or overlap only slightly, and that functional can close a real gap."]}, "run_times": {"this_property": ["r²SCAN+rVV10 single point with electric field gradients, 2 runs (10 atoms, 800 eV cutoff): 72 s (675 k-points) and 2.3 min (1,600 k-points) on 16 vCPUs (AMD EPYC).", "r²SCAN+rVV10 single point (10 atoms, 361 k-points): 22 s on 16 vCPUs (AMD EPYC).", "Together these used 62 vCPU-minutes."]}}